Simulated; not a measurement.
{"formula": "TbAgSn", "space_group": "P6_3mc", "property": "orbital make-up of the electronic states", "method": {"name": "r²SCAN, with Löwdin's projections of the states", "program": "our DFT code", "known_error": "In our tests on 61 crystals, our DFT code and VASP agreed within 0.05 eV on a centre and 1 point on a share nine times in ten, but another choice of orbitals often changes a share by 10 to 60% of itself, and typically moves a centre by 0.1 eV, or by 0.3 for an early metal's d and 0.7 for a metal's p."}, "notes": ["Our DFT code projects the states on free atoms' orbitals, made orthogonal by Löwdin's method, and our own script averages over energy, so counts and shares are approximate.", "A shell's centre is the mean energy of the middle 80% of its filled states, over all its element's atoms, and its marks are the means around their 10% and 90% points. Its count includes its share of the bonds, so a formally empty shell has one too.", "Energies are from the Fermi level, and states are counted down to −12 eV, or −17 for Tb 5d, Sn 5s and Sn 5p. A shell may have gaps between its marks, so its centre is a mean and needn't be a level. Weight in a distant band can pull a mark far out, and the centre too.", "Densities of states are of both spins, and are converged to about 5%, except beside narrow peaks and in dips. Those at the Fermi level are averaged over about 0.1 eV, so beside a steep edge they take in its tail.", "The rest of the states lies in shells that aren't named, such as most elements' outer s, or in no orbital, as between the atoms. Most metals' empty p shells aren't projected on, so their neighbours' counts and shares take in part of that weight.", "The d shell of Tb is wide enough to take in part of the neighbours' states, so its weight in the filled states and at the Fermi level can be too high.", "These states are calculated without spin–orbit coupling, which would split Sn 5p.", "The remaining notes are on the crystal's structure and ground state.", "Tb is calculated as trivalent, with its 4f electrons held in the core, so their moment and levels are left out. Its PAW file is pslibrary's, regenerated with an added f projector that was set by agreement with VASP.", "The ground state's values with spin–orbit coupling are our DFT code's without it, plus the changes that VASP finds in r²SCAN, since our DFT code can't add it with our PAW files that hold 4f electrons in the core."], "structure": {"cell": {"a": 4.707, "c": 7.444}, "sites": [["Tb", "2a", 0, 0, 0], ["Ag", "2b", "1/3", "2/3", 0.1846], ["Sn", "2b", "1/3", "2/3", 0.78]], "relaxed_in": "r²SCAN", "starting_structure": "a calculated one from the Materials Project"}, "values": {"filled_shells": {"Tb 5d": {"electrons_per_atom": 2.2, "centre_eV": -2.56, "lower_mark_eV": -6.9, "upper_mark_eV": -0.8}, "Ag 4d": {"electrons_per_atom": 9.7, "centre_eV": -5.57, "lower_mark_eV": -6.0, "upper_mark_eV": -4.7}, "Sn 5s": {"electrons_per_atom": 1.4, "centre_eV": -7.97, "lower_mark_eV": -8.9, "upper_mark_eV": -3.9}, "Sn 5p": {"electrons_per_atom": 3.3, "centre_eV": -2.58, "lower_mark_eV": -5.6, "upper_mark_eV": -1.1}}, "states_at_the_fermi_level_per_eV_per_atom": 0.12, "mean_states_per_eV_per_atom_in_ranges_from_the_fermi_level": {"−1.5 to 0 eV": 0.43, "−0.3 to 0 eV": 0.072, "0 to 0.3 eV": 0.23, "0 to 1.5 eV": 0.43}, "shares_at_the_fermi_level_percent": {"Tb 5d": 64, "Sn 5p": 20, "Ag 4d": 7, "Sn 5s": 1, "the rest": 9}, "states_at_the_fermi_level_per_eV_per_atom_of_its_element": {"Tb 5d": 0.24, "Ag 4d": 0.025, "Sn 5s": 0.003, "Sn 5p": 0.074}}, "ground_state": {"method": "r²SCAN", "program": "our DFT code", "energy_above_hull_meV_per_atom": 0, "magnetic_order_without_4f_moments": "none"}, "notes_on_the_results": {"notes": ["Within 1.5 eV of the Fermi level the density of states, per eV and atom and averaged over about 0.1 eV, is highest (1.09) at −1.45 eV. It stays above half of that from −2.18 to −0.98 eV, which reaches beyond those 1.5 eV. Within 1.5 eV of the Fermi level it is lowest (0.064) at −0.20 eV."]}, "run_times": {"this_property": ["Our DFT code, r²SCAN single point with density of states (6 atoms, 405 k-points, 2,304-point k-mesh for the density of states): 59 s on 4 vCPUs (AMD EPYC)."]}}